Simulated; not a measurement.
{"formula": "Au5InSb2", "space_group": "P2_1/m", "property": "Mössbauer parameters", "of": {"nucleus": "197Au"}, "method": {"name": "r²SCAN", "program": "dft", "known_error": "Those of linear gold(I) were 11 to 38% too small, and those of square-planar gold(III) up to 1.9 mm/s off, most of all where the measured one is near zero."}, "notes": ["Spin–orbit coupling is left out, which can move the gradients at and beside Au, In and Sb. In our tests it moved some heavy elements' by next to nothing, and Bi's in Bi₂Se₃ by over half.", "Where the asymmetry is near 1, the signs and Vzz's axis say little."], "structure": {"cell": {"a": 4.892, "b": 12.326, "c": 5.933, "beta": 98.09}, "sites": [["Au", "2e", 0.1402, 0.25, 0.4601], ["Au", "4f", 0.1887, 0.0353, 0.7189], ["Au", "4f", 0.3167, 0.64, 0.3735], ["In", "2e", 0.7383, 0.25, 0.0591], ["Sb", "4f", 0.3025, 0.073, 0.1926]], "relaxed_in": "r²SCAN", "starting_structure": "a calculated one from the Alexandria database"}, "values": {"sites": {"Au1": {"isomer_shift_mm_per_s": null, "quadrupole_splitting_mm_per_s": -1.1, "Vzz_1e21_V_per_m2": -9.1, "asymmetry": 0.93, "Vzz_axis": "at 70° to its shortest bond (to In)"}, "Au2": {"isomer_shift_mm_per_s": null, "quadrupole_splitting_mm_per_s": -1.58, "Vzz_1e21_V_per_m2": -14.8, "asymmetry": 0.25, "Vzz_axis": "at 18° to its shortest bond (to Au)"}, "Au3": {"isomer_shift_mm_per_s": null, "quadrupole_splitting_mm_per_s": 1.94, "Vzz_1e21_V_per_m2": 18.0, "asymmetry": 0.29, "Vzz_axis": "at 82° to its shortest bond (to Au)"}}}, "ground_state": {"method": "r²SCAN", "program": "dft", "energy_above_hull_meV_per_atom": 100, "magnetic_order": "none"}, "notes_on_the_results": {"notes": ["The parameters are for atoms at rest. Velocities are for the γ ray of 77.3 keV. The splitting has the sign of eQVzz, for the ground level's tabulated quadrupole moment Q of +547 mb (Stone, IAEA, INDC(NDS)-0833, 2021). A site's number counts its element's sites in the structure's order.", "At Au1 the isomer shift comes out as +1.06 mm/s.", "At Au2 the isomer shift comes out as +1.33 mm/s.", "At Au3 the isomer shift comes out as +1.35 mm/s.", "By Löwdin's projections in the DFT code, Au1's d orbitals hold 9.72 electrons, and dxy + dx²−y² − (dxz + dyz)/2 − dz² is −0.03, with z along the axis of Vzz; Au2's d orbitals hold 9.70 electrons, and dxy + dx²−y² − (dxz + dyz)/2 − dz² is +0.04, with z along the axis of Vzz; Au3's d orbitals hold 9.71 electrons, and dxy + dx²−y² − (dxz + dyz)/2 − dz² is −0.02, with z along the axis of Vzz. These counts move charge from anions to cations, so they compare only between sites with like neighbours, and to about 0.03 electron. A positive imbalance makes Vzz more positive, but uneven p orbitals, which aren't counted, often outweigh it.", "The isomer shift is against a source in Pt, from the density at the nucleus by a straight line that is fitted to the measured shifts of 12 sites. It misses those by nearly a fifth of their range, so the shift isn't given as a value."]}, "run_times": {"this_property": ["r²SCAN single point with electric field gradients (16 atoms, 576 k-points): 35 s on 16 vCPUs (AMD EPYC).", "r²SCAN single point with electric field gradients on a coarser k-mesh as a check (16 atoms, 252 k-points): 4.2 min on 4 vCPUs (Intel Xeon).", "r²SCAN single point (16 atoms, 252 k-points): 50 s on 16 vCPUs (Intel Xeon).", "Together these used 40 vCPU-minutes."]}}